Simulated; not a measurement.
{"formula": "K2[B(OH)3](C2O4)", "space_group": "Pnma", "property": "band gap", "method": {"name": "HSE06, without phonons or spin–orbit coupling, but for the values that name the coupling", "program": "dft", "known_error": "In our tests on crystals other than halides to which it gave 4 to 6 eV, HSE06 missed 14 measured band gaps by 0.4 eV on average, nearly always too narrow, and 28 edges of absorption by as much, either way."}, "notes": ["Coordinates of k are in the reciprocal axes of the conventional cell."], "structure": {"cell": {"a": 13.176, "b": 6.8, "c": 7.829}, "sites": [["K", "8d", 0.1056, 0.0004, 0.1877], ["H", "4c", 0.2618, 0.25, 0.464], ["H", "4c", 0.2771, 0.25, 0.0287], ["H", "4c", 0.4622, 0.25, 0.0828], ["B", "4c", 0.3519, 0.25, 0.2611], ["C", "4c", 0.0898, 0.25, 0.6129], ["C", "4c", 0.1407, 0.25, 0.7946], ["O", "4c", 0.08, 0.25, 0.9177], ["O", "4c", 0.1438, 0.25, 0.4814], ["O", "4c", 0.2363, 0.25, 0.8017], ["O", "4c", 0.2692, 0.25, 0.1535], ["O", "4c", 0.3355, 0.25, 0.4334], ["O", "4c", 0.4505, 0.25, 0.2094], ["O", "4c", 0.494, 0.25, 0.8892]], "relaxed_in": "r²SCAN+rVV10", "starting_structure": "a measured one from the Crystallography Open Database"}, "values": {"band_gap_eV": 5.31, "gap_type": "indirect", "valence_top_at": "zone-boundary point k = (0, 0, 0.5)", "conduction_bottom_at": "Γ", "least_direct_gap_eV": 5.38, "least_direct_gap_at": "Γ", "band_gap_with_spin_orbit_eV": 5.31}, "ground_state": {"method": "r²SCAN+rVV10", "program": "dft", "energy_above_hull_meV_per_atom": 44, "band_gap_eV": 3.97, "magnetic_order": "none"}, "notes_on_the_results": {"notes": ["Spin–orbit coupling doesn't change the gap in r²SCAN on this structure, and so is taken not to change HSE06's."]}, "run_times": {"this_property": ["HSE06 single point with band energies (60 atoms, 8 k-points, bands at 4 k-points): 35 s on 16 vCPUs (AMD EPYC).", "r²SCAN single point, 2 runs (60 atoms): 12 s (18 k-points) and 20 s (72 k-points) on 16 vCPUs (AMD EPYC).", "r²SCAN single point with band energies, 2 runs (60 atoms, 18 k-points): 17 s (bands at 20 k-points) and 22 s (bands at 36 k-points) on 16 vCPUs (AMD EPYC).", "r²SCAN+SOC single point with band energies (60 atoms, 18 k-points, with a search for the band edges over many further k-points): 57 s on 16 vCPUs (AMD EPYC).", "Together these used 43 vCPU-minutes.", "Of these, the runs added for a study of the band edges with spin–orbit coupling (methods run: r²SCAN, r²SCAN+SOC) used 34 vCPU-minutes.", "A calculation may also rest on runs that weren't added for it."]}}